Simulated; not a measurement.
{"property": "hyperfine couplings of a paramagnetic defect, as ESR and ENDOR would see them", "host": "bixbyite Y₂O₃", "formula": "Y2O3", "defect": "Bi on a site of Y", "symbol": "Bi_Y", "charge": -3, "spin_S": "1/2", "lies_on": "site 1 of Y's 2 kinds (6 O at a mean 2.28 Å in the crystal)", "method": "Every coupling is calculated by DFT, and not measured, in the plane-wave PAW program VASP 6.6.1 (a patched build), with the tensors as in Szász, Hornos, Marsman and Gali (Phys. Rev. B 88, 075202). Each is under its method's name: the screened hybrid HSE06; DD-PBE0, an unscreened hybrid with a share of 1/ε∞ = 0.267 of exact exchange (with ε∞ from r²SCAN in our DFT code); the meta-GGA r²SCAN; or the GGA PBEsol. With less exact exchange a trapped carrier tends to spread further. The cell has 160 sites, on r²SCAN's lattice from our DFT code, with the Γ point alone, a cutoff of 400 eV and the PAW files Bi_d, O and Y_sv. The starting structure and the spin came from an earlier search over sites, shapes and spins, in r²SCAN and HSE06 in our DFT code. HSE06 relaxed it at that spin, aiming at forces under 0.05 eV/Å. Each method was then made self-consistent at that one structure and spin, from HSE06's orbitals. The contact term includes VASP's perturbative term for the core's polarisation at O, which VASP finds with a GGA's potential in every method. It leaves out the frozen core's polarisation at Bi and Y. No quadrupole coupling is given for Bi, as the field gradient there depends too much on the PAW file or on spin–orbit coupling. The calculation is scalar-relativistic, with no spin–orbit coupling, and so has no g shift and no orbital term. It has no vibrations either. Nuclear spins, moments and abundances are from EasySpin's table, after Stone (IAEA INDC(NDS)-0658 and 0650).", "lab_check": "For nuclei other than transition-metal guests' own, the method passed its check against 73 measured couplings of 45 centres: HSE06's median error in a coupling's size was 7%, with 65 within 30%. DD-PBE0's was 7%, r²SCAN's 10% and PBEsol's 19%. HSE06's median error in 16 measured quadrupole couplings' sizes was 8%, and 58 of 71 centres had the point group of their source's model. Signs weren't checked, and many of the measured values were read from abstracts or from others' tables. Another 8 measured centres have no finished calculation.", "known_error": "In tests in HSE06 on a few centres, the largest coupling of the atom with the most spin changed by up to 7% in a cell twice as large (5 centres, in SiC, AlN, Si₃N₄ and HfO₂), by up to 3% with a higher cutoff and finer grids (9 centres), and by under 1% when relaxed further (10). In the first two of those tests, weaker couplings changed by up to 11% and 6%. All of those were at the Γ point. For five more centres in smaller cells of InGaZnO₄, In₂O₃ and ZnO, three of them at a mean-value point, the higher cutoff and finer grids changed none by over 4%. In narrower gaps the spin reaches further, and the errors are larger: for Se⁺ in Si, in PBEsol, 512 sites on a mesh changed the nearest Si's coupling by about 20%, and a weaker one by over a factor of two. Each PAW file was tested on a few small radicals or free ions, against all-electron X2C in PySCF in the same functional, with the coupling's operator by our own code. Each isotope below has VASP's error in a for the worst test with s-like spin, and for the worst with pure p or d spin, whose a comes from polarisation alone, where there was such a test. Those errors are percentages of the all-electron HSE06 value, and a positive one lies on the side away from zero. With p or d spin, much of r²SCAN's and PBEsol's difference from HSE06 in a is this error in the core's treatment, so b and the atoms' spins compare the functionals more fairly. The field gradients weren't tested in that way. Quadrupole couplings of B, Zn, Ga, Ge and In may be somewhat off. Searching 47 defects again, with three times the random moves, found a state that was over 0.1 eV lower at 5 of their 154 stable charges (3%), all in oxides.", "definitions": "Couplings are for H = S·A·I, with the state's whole spin S, and include the sign of the isotope's magnetic moment. The isotropic part a is the contact term. The axial part b is half of the dipolar principal value of largest size, so an axial tensor has a + 2b along its axis and a − b across it. At g = 2, 28.0 MHz splits a line by 1 mT. Vzz is the electric field gradient's principal value of largest size, and η is |Vxx − Vyy|/|Vzz|. In the methods other than HSE06, b and Vzz are from the principal values whose axes lie nearest to HSE06's. An atom's spin is the net spin, in electrons, of all the space that is nearer to it than to any other atom, so a vacancy's is shared among its neighbours. The parts by angular momentum are those within its PAW sphere, which misses much of a diffuse orbital and can take in some of a neighbour's. Places are in Å from the defect's middle. They and the axes are in the Cartesian frame of the primitive cell below. A small v is a vacancy.", "notes": ["In the search this charge was never the lowest, at any Fermi level in the gap, so it would be seen only out of equilibrium, as after light or irradiation."], "structure_in_HSE06": {"in_words": "One Bi lies 0.89 Å from a 6-fold site of Y, with 3 O at 2.36 to 2.85 Å.", "atoms_as_element_x_y_z_spin": ["Bi 0.00 0.00 0.00 0.49", "O 1.74 -0.98 -1.25 0.06", "O -1.52 -0.78 1.70 0.08", "O -1.19 2.14 -1.46 0.08", "Y -2.24 -2.27 0.25 0.02", "O 2.09 -0.73 2.31 0.04"]}, "spin_on_all_atoms_by_element": {"HSE06": {"Bi": 0.49, "O": 0.38, "Y": 0.13}, "DD-PBE0": {"Bi": 0.49, "O": 0.38, "Y": 0.13}, "r²SCAN": {"Bi": 0.48, "O": 0.39, "Y": 0.12}, "PBEsol": {"Bi": 0.44, "O": 0.41, "Y": 0.15}}, "isotopes": {"²⁰⁹Bi": {"I": "9/2", "γ/2π_MHz/T": 6.962, "Q_barn": -0.516, "natural_abundance_percent": 100.0, "tests_on_radicals": {"with s-like spin": {"all_electron_a_in_HSE06_MHz": 4787, "VASP's_error_percent": {"HSE06": 11, "r²SCAN": 16, "PBEsol": 15}}, "with pure p spin": {"all_electron_a_in_HSE06_MHz": -1416, "VASP's_error_percent": {"HSE06": 11, "r²SCAN": 11, "PBEsol": 9}}, "VASP's_error_in_b_in_HSE06_percent": 3}}, "¹⁷O": {"I": "5/2", "γ/2π_MHz/T": -5.774, "Q_barn": -0.0256, "natural_abundance_percent": 0.038, "tests_on_radicals": {"with s-like spin": {"all_electron_a_in_HSE06_MHz": -275, "VASP's_error_percent": {"HSE06": 3, "r²SCAN": 15, "PBEsol": 6}}, "with pure p spin": {"all_electron_a_in_HSE06_MHz": -58.8, "VASP's_error_percent": {"HSE06": 5, "r²SCAN": 69, "PBEsol": 19}}, "VASP's_error_in_b_in_HSE06_percent": 2}}, "⁸⁹Y": {"I": "1/2", "γ/2π_MHz/T": -2.095, "natural_abundance_percent": 100.0, "tests_on_radicals": {"with pure d spin": "none", "with s-like spin": {"all_electron_a_in_HSE06_MHz": -782, "VASP's_error_percent": {"HSE06": 3, "r²SCAN": 4, "PBEsol": 3}}, "VASP's_error_in_b_in_HSE06_percent": 8}}}, "about_the_shells": "No symmetry was imposed on the runs. The approximate point group has those of the crystal's operations that keep the nearby atoms within 0.07 Å (0.2 Å in a flexible network, if its bonds match), and the main spins and their couplings within 15%, in HSE06 or on a mesh if one was run. Spins and tensors are averaged over it, since the supercell and its k-point often have less symmetry than the defect. Where they split like nuclei by more than that, the group found is too low. A shell is the nuclei of one element that lie about as far from the defect's middle and whose principal values match within about 5% of the largest, by symmetry or by chance. Its values are their mean, and its place, neighbours and axis are those of one of them. Only the defect's own atoms, those with the most spin and the most strongly coupled are given, and none that lies nearly as close to the defect's image in the next cell. The values are for one frozen structure, whose spin can be gathered on fewer atoms than ESR finds. A real centre that hops or tunnels between like distortions shows their average, and one on another of the host's sites may differ.", "approximate_point_group": "C1", "shells": [{"nucleus": "²⁰⁹Bi", "count": 1, "role": "the defect's own and the one with the most spin in HSE06", "place_Å": "0.00 0.00 0.00", "neighbours": "2 O at 2.36 to 2.41 Å", "spin_on_each_atom": {"HSE06": 0.488, "DD-PBE0": 0.489, "r²SCAN": 0.483, "PBEsol": 0.438}, "spin_in_its_sphere_in_HSE06": {"s": -0.001, "p": 0.319, "d": 0.006}, "isotropic_a_MHz": {"HSE06": -1365, "DD-PBE0": -1364, "r²SCAN": -1575, "PBEsol": -866}, "axial_b_MHz": {"HSE06": 624, "DD-PBE0": 627, "r²SCAN": 625, "PBEsol": 559}, "principal_values_in_HSE06_MHz": [-2006, -1972, -117], "axis_of_b_in_HSE06": "-0.21 0.91 -0.37"}, {"nucleus": "¹⁷O", "count": 1, "place_Å": "-1.19 2.14 -1.46", "from_the_nearest_atom_with_the_most_spin_Å": 2.85, "neighbours": "3 Y at 2.13 to 2.25 Å", "spin_on_each_atom": {"HSE06": 0.083, "DD-PBE0": 0.083, "r²SCAN": 0.086, "PBEsol": 0.085}, "spin_in_its_sphere_in_HSE06": {"s": 0.006, "p": 0.051}, "isotropic_a_MHz": {"HSE06": -48.5, "DD-PBE0": -49.1, "r²SCAN": -52.6, "PBEsol": -43.1}, "core's_part_of_a_in_HSE06_MHz": 8.02, "axial_b_MHz": {"HSE06": -10.2, "DD-PBE0": -10.3, "r²SCAN": -10.6, "PBEsol": -9.98}, "principal_values_in_HSE06_MHz": [-69.0, -38.5, -38.1], "axis_of_b_in_HSE06": "-0.47 0.72 -0.52", "quadrupole_coupling_eQVzz/h_MHz": {"HSE06": -1.28, "DD-PBE0": -1.31, "r²SCAN": -1.39, "PBEsol": -1.32}, "η_in_HSE06": 0.63}, {"nucleus": "¹⁷O", "count": 1, "place_Å": "-1.52 -0.78 1.70", "from_the_nearest_atom_with_the_most_spin_Å": 2.41, "neighbours": "3 Y at 2.13 to 2.37 Å and 1 Bi at 2.41 Å", "spin_on_each_atom": {"HSE06": 0.078, "DD-PBE0": 0.078, "r²SCAN": 0.078, "PBEsol": 0.078}, "spin_in_its_sphere_in_HSE06": {"s": 0.003, "p": 0.044}, "isotropic_a_MHz": {"HSE06": -21.2, "DD-PBE0": -21.5, "r²SCAN": -25.2, "PBEsol": -16.4}, "core's_part_of_a_in_HSE06_MHz": 7.44, "axial_b_MHz": {"HSE06": -9.64, "DD-PBE0": -9.69, "r²SCAN": -9.89, "PBEsol": -9.18}, "principal_values_in_HSE06_MHz": [-40.5, -12.0, -11.1], "axis_of_b_in_HSE06": "0.80 -0.27 -0.53", "quadrupole_coupling_eQVzz/h_MHz": {"HSE06": -2.53, "DD-PBE0": -2.53, "r²SCAN": -2.64, "PBEsol": -2.59}, "η_in_HSE06": 0.45}, {"nucleus": "¹⁷O", "count": 1, "place_Å": "1.74 -0.98 -1.25", "from_the_nearest_atom_with_the_most_spin_Å": 2.36, "neighbours": "3 Y at 2.20 to 2.26 Å and 1 Bi at 2.36 Å", "spin_on_each_atom": {"HSE06": 0.061, "DD-PBE0": 0.061, "r²SCAN": 0.061, "PBEsol": 0.063}, "spin_in_its_sphere_in_HSE06": {"s": 0.002, "p": 0.033}, "isotropic_a_MHz": {"HSE06": -16.4, "DD-PBE0": -16.5, "r²SCAN": -19.6, "PBEsol": -14.0}, "core's_part_of_a_in_HSE06_MHz": 5.61, "axial_b_MHz": {"HSE06": -7.79, "DD-PBE0": -7.84, "r²SCAN": -8.11, "PBEsol": -7.57}, "principal_values_in_HSE06_MHz": [-31.9, -9.41, -7.74], "axis_of_b_in_HSE06": "-0.46 -0.39 0.79", "quadrupole_coupling_eQVzz/h_MHz": {"HSE06": -2.88, "DD-PBE0": -2.88, "r²SCAN": -2.95, "PBEsol": -2.85}, "η_in_HSE06": 0.25}, {"nucleus": "¹⁷O", "count": 1, "place_Å": "-0.65 -3.23 -1.14", "from_the_nearest_atom_with_the_most_spin_Å": 3.49, "neighbours": "4 Y at 2.23 to 2.33 Å", "spin_on_each_atom": {"HSE06": 0.037, "DD-PBE0": 0.037, "r²SCAN": 0.036, "PBEsol": 0.037}, "spin_in_its_sphere_in_HSE06": {"s": 0.002, "p": 0.014}, "isotropic_a_MHz": {"HSE06": -13.2, "DD-PBE0": -13.4, "r²SCAN": -14.4, "PBEsol": -11.6}, "core's_part_of_a_in_HSE06_MHz": 2.31, "axial_b_MHz": {"HSE06": -3.15, "DD-PBE0": -3.17, "r²SCAN": -3.54, "PBEsol": -3.15}, "principal_values_in_HSE06_MHz": [-19.5, -10.2, -9.92], "axis_of_b_in_HSE06": "0.35 0.78 0.51", "quadrupole_coupling_eQVzz/h_MHz": {"HSE06": -1.19, "DD-PBE0": -1.2, "r²SCAN": -1.26, "PBEsol": -1.18}, "η_in_HSE06": 0.41}, {"nucleus": "⁸⁹Y", "count": 1, "place_Å": "0.34 -1.91 2.65", "from_the_nearest_atom_with_the_most_spin_Å": 3.28, "neighbours": "6 O at 2.13 to 2.48 Å", "spin_on_each_atom": {"HSE06": 0.083, "DD-PBE0": 0.083, "r²SCAN": 0.082, "PBEsol": 0.087}, "spin_in_its_sphere_in_HSE06": {"s": 0.003, "p": 0.015, "d": 0.042, "f": 0.004}, "isotropic_a_MHz": {"HSE06": -14.8, "DD-PBE0": -14.9, "r²SCAN": -12.9, "PBEsol": -14.7}, "axial_b_MHz": {"HSE06": -2.18, "DD-PBE0": -2.21, "r²SCAN": -2.46, "PBEsol": -2.22}, "principal_values_in_HSE06_MHz": [-19.2, -12.9, -12.4], "axis_of_b_in_HSE06": "-0.03 -0.24 0.97"}, {"nucleus": "¹⁷O", "count": 1, "place_Å": "2.09 -0.73 2.31", "from_the_nearest_atom_with_the_most_spin_Å": 3.2, "neighbours": "3 Y at 2.10 to 2.27 Å", "spin_on_each_atom": {"HSE06": 0.039, "DD-PBE0": 0.039, "r²SCAN": 0.04, "PBEsol": 0.041}, "spin_in_its_sphere_in_HSE06": {"s": 0.001, "p": 0.019}, "isotropic_a_MHz": {"HSE06": -10.2, "DD-PBE0": -10.4, "r²SCAN": -12.1, "PBEsol": -7.8}, "core's_part_of_a_in_HSE06_MHz": 3.15, "axial_b_MHz": {"HSE06": -4.13, "DD-PBE0": -4.14, "r²SCAN": -4.49, "PBEsol": -4.14}, "principal_values_in_HSE06_MHz": [-18.5, -6.16, -5.99], "axis_of_b_in_HSE06": "0.64 -0.09 0.77", "quadrupole_coupling_eQVzz/h_MHz": {"HSE06": -1.27, "DD-PBE0": -1.29, "r²SCAN": -1.33, "PBEsol": -1.26}, "η_in_HSE06": 0.67}, {"nucleus": "¹⁷O", "count": 1, "place_Å": "2.11 2.27 -0.99", "from_the_nearest_atom_with_the_most_spin_Å": 3.26, "neighbours": "3 Y at 2.14 to 2.26 Å", "spin_on_each_atom": {"HSE06": 0.019, "DD-PBE0": 0.019, "r²SCAN": 0.019, "PBEsol": 0.02}, "spin_in_its_sphere_in_HSE06": {"s": 0.001, "p": 0.009}, "isotropic_a_MHz": {"HSE06": -9.35, "DD-PBE0": -9.41, "r²SCAN": -10.5, "PBEsol": -8.8}, "core's_part_of_a_in_HSE06_MHz": 1.38, "axial_b_MHz": {"HSE06": -1.92, "DD-PBE0": -1.94, "r²SCAN": -2.1, "PBEsol": -1.95}, "principal_values_in_HSE06_MHz": [-13.2, -7.45, -7.4], "axis_of_b_in_HSE06": "0.78 0.55 -0.30", "quadrupole_coupling_eQVzz/h_MHz": {"HSE06": -1.13, "DD-PBE0": -1.15, "r²SCAN": -1.26, "PBEsol": -1.16}, "η_in_HSE06": 0.16}], "agreement_between_methods": {"about": "Each is against HSE06. The overlap is 1 − Σ|s − s′|/Σ(|s| + |s′|) over all atoms, and is 1 where their spins are the same. The counts and the mean are over the shells above that have a principal value of 5 MHz or more in HSE06, and the mean is of the changes' sizes, in the principal value whose axis lies nearest to that of HSE06's largest. DD-PBE0 has nearly HSE06's share of exact exchange in this host, so their agreement is little test.", "DD-PBE0": {"overlap_of_the_atoms'_spins": 1.0, "shells_with_the_same_sign_of_a": "8 of 8", "same_strongest_shell": true, "mean_change_in_the_largest_principal_value_percent": 1}, "r²SCAN": {"overlap_of_the_atoms'_spins": 0.99, "shells_with_the_same_sign_of_a": "8 of 8", "same_strongest_shell": true, "mean_change_in_the_largest_principal_value_percent": 10}, "PBEsol": {"overlap_of_the_atoms'_spins": 0.95, "shells_with_the_same_sign_of_a": "8 of 8", "same_strongest_shell": true, "mean_change_in_the_largest_principal_value_percent": 11}}, "host_crystal": {"space_group": "Ia-3", "primitive_cell_Å": ["5.3045 5.3045 5.3045", "5.3045 -5.3045 -5.3045", "-5.3045 5.3045 -5.3045"], "supercell_matrix": [[-1, 1, 0], [0, -1, 1], [1, 2, 1]], "nearest_image_Å": 15}, "run_times": ["a rough start in PBEsol or PBEsol+U, an HSE06 relaxation, and the couplings in HSE06 and then in the three other methods, in VASP (160 atoms): 5,869 s on 32 vCPUs (AMD EPYC)."]}